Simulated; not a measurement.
{"formula": "Y3Pd2Zn", "space_group": "P-3m1", "property": "electric field gradients and quadrupole couplings", "method": {"name": "r²SCAN", "program": "dft", "known_error": "In our tests on 74 crystals, 83 quadrupole couplings of various elements lay typically 10% from the measured ones, and within 25% four times in five, though small ones can be far off."}, "caution": "Some of these results are doubtful; see the notes after them.", "structure": {"cell": {"a": 4.978, "c": 12.194}, "sites": [["Y", "2c", 0, 0, 0.2462], ["Y", "2d", "1/3", "2/3", 0.0797], ["Y", "2d", "1/3", "2/3", 0.5827], ["Pd", "1a", 0, 0, 0], ["Pd", "1b", 0, 0, 0.5], ["Pd", "2d", "1/3", "2/3", 0.8274], ["Zn", "2d", "1/3", "2/3", 0.3304]], "relaxed_in": "r²SCAN", "starting_structure": "a calculated one from the Alexandria database"}, "values": {"sites": null}, "ground_state": {"method": "r²SCAN", "program": "dft", "energy_above_hull_meV_per_atom": 32, "magnetic_order": "none"}, "notes_on_the_results": {"notes": ["The gradients are for atoms at rest. Vzz is the tensor's principal value of largest size, in 10²¹ V/m², and η its asymmetry. C_Q is the size of eQVzz/h, for ⁶⁷Zn, which has spin 5/2 and Q = +122 mb (Stone, IAEA, INDC(NDS)-0833, 2021). A site's number counts its element's sites in the structure's order. None is given as a value, since a gradient at Zn didn't settle.", "The gradient at Zn didn't settle, since its Vzz of about −0.37 changes by 0.10 on a coarser mesh of k-points.", "Vzz at other sites: Y1 −0.81, Y2 +0.76, Y3 −0.05, Pd1 +0.24, Pd2 −1.32, Pd3 +1.26. Vzz at Y3 and Pd1 is unsure, since it changes much with the k-points.", "At another element's site that isn't called unsure, a coarser mesh of k-points may change the gradient by up to a quarter, or by 0.04 × 10²¹ V/m² where it is small.", "The remaining notes are on the crystal's structure and ground state.", "Another structure of this formula, one from Alexandria in space group P4/mmm, lies 11 meV per atom below the crystal."]}, "run_times": {"this_property": ["r²SCAN single point with electric field gradients (12 atoms, 882 k-points): 13 s on 16 vCPUs (AMD EPYC).", "r²SCAN single point with electric field gradients (12 atoms, 400 k-points): 26 s on 4 vCPUs (Intel Xeon).", "Together these used 5.2 vCPU-minutes."]}}